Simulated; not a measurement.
{"material": "amorphous Sb₁₈Se₅₁Te₃₁", "family": "infrared chalcogenide glasses", "design": {"base": "Se", "second": "Te", "second_percent": 31, "third": "Sb", "third_percent": 18, "fourth": null, "fourth_percent": 0}, "nominal_atomic_percent": {"Sb": 18.0, "Se": 51.0, "Te": 31.0}, "method": "One cell of this glass. A learned potential (a NEP) made a melt of about 100 atoms at 1400 K. The DFT code then cooled it on r²SCAN+rVV10's own forces, from 1200 to 300 K at 14 K/ps under 0.3 GPa, at Γ, with large-core PAW datasets, a cutoff of 300 eV, a smearing of 0.15 eV, steps of 10 fs and a loose convergence of the electrons. It then relaxed the atoms and the volume at 0 K, with its usual datasets. One cell's values scatter about the glass's. The load was chosen to bring six trial glasses near their measured densities when a learned potential cooled them. So fast a quench leaves more disorder than a real glass has, and the composition may really crystallise or unmix. The DFT code calculated the cells in r²SCAN+rVV10 at Γ, without spin. A cell counts as relaxed if no force is over 0.15 eV/Å. A learned potential proposes how the ions follow a strain or a field, and directions in which it slides are pinned. That can leave one cell's modulus a fifth too high. The moduli are Voigt's averages, an upper bound. Neighbours are counted within 0.4 Å of the sum of their covalent radii but not across four-membered rings, and their means are over the atoms. The mean bond length averages each kind of bond's median. The formation energy is from the elements' crystals, in the same build and at the same cutoff but on their own k-meshes, with no correction. The electrons' responses are plain r²SCAN's. ε∞ and the Born charges are by perturbation theory, on a shifted 2×2×2 mesh. The spectrum is the DFT code's, of independent electrons on a 2×2×2 mesh, with the empty bands raised by HSE06's shift. Tauc's line is fitted where α is 100,000 to 400,000 per cm. The index is at 1550 nm, from that spectrum alone. The index leaves out the defects' absorption, below the Tauc gap or under 0.25 eV in r²SCAN. From that cut up to the foot of the range of Tauc's fit, or to 0.2 eV above the cut if that is higher, ε₂ is capped by a curve of Tauc's form, (1 − cut/E)², which is scaled to meet the spectrum there, so that ε₂ falls to zero with no step. That shape is a choice. The cut, and the share of ε₂ that the cap keeps, are the whole glass's. A nearly gapless cell's index can be a fifth from the others'. In plain r²SCAN this cell's gap is 0.83 eV at Γ, but 0.73 eV on the spectrum's mesh, so a gap at Γ overstates its band gap.", "check_against_measurements": "None of these values has been checked against measurements.", "atoms_in_the_cell": {"Sb": 18, "Se": 51, "Te": 31}, "density_g_per_cm3": 5.112, "youngs_modulus_gpa": null, "mean_coordination": 2.28, "mean_bond_length_angstrom": 2.625, "formation_energy_ev_per_atom": -0.006, "static_dielectric_constant": 20.989, "refractive_index": 3.39, "tauc_gap_ev": 1.081, "bulk_modulus_gpa": null, "shear_modulus_gpa": null, "electronic_dielectric_constant": 11.169, "hse06_gap_between_levels_at_gamma_ev": 1.194, "failures": [], "structure_relaxed_by_dft": {"cubic_cell_side_angstrom": 14.896, "positions_angstrom": {"Sb": [[11.446, 11.435, 4.055], [11.289, 2.625, 8.816], [2.233, 2.884, 0.775], [4.681, 14.335, 12.289], [3.655, 8.072, 2.023], [8.742, 4.801, 7.022], [7.555, 1.65, 9.989], [10.346, 14.125, 10.556], [14.639, 4.654, 8.393], [14.383, 3.722, 3.331], [14.605, 12.536, 10.629], [1.301, 8.235, 7.173], [8.849, 8.526, 6.43], [5.323, 0.842, 3.332], [3.309, 13.838, 8.139], [7.415, 14.598, 14.866], [9.428, 0.556, 3.299], [0.42, 7.118, 3.44]], "Se": [[6.34, 1.463, 12.466], [10.559, 11.351, 10.067], [0.322, 0.724, 12.984], [3.47, 7.693, 4.848], [9.995, 2.053, 11.114], [10.188, 9.505, 1.489], [8.396, 8.063, 3.918], [1.752, 6.54, 1.246], [1.598, 0.467, 1.469], [14.653, 3.614, 0.215], [2.065, 10.102, 2.319], [11.688, 9.941, 14.563], [0.679, 2.607, 6.984], [6.727, 7.659, 9.506], [14.636, 0.819, 8.33], [11.75, 11.775, 6.613], [3.723, 6.916, 12.207], [12.042, 0.36, 2.694], [11.502, 8.397, 6.459], [7.145, 4.935, 12.499], [10.769, 5.129, 8.66], [1.302, 4.991, 4.704], [2.904, 6.239, 7.872], [5.089, 9.383, 5.053], [1.921, 5.15, 9.727], [4.536, 2.361, 9.641], [5.822, 12.587, 14.016], [8.225, 13.164, 7.026], [8.626, 2.261, 7.138], [13.099, 5.911, 2.896], [1.592, 9.698, 13.219], [10.115, 5.274, 4.766], [14.134, 12.295, 4.031], [4.305, 2.716, 7.319], [13.267, 10.614, 11.716], [12.086, 8.893, 4.25], [8.431, 13.32, 2.123], [8.976, 8.025, 10.137], [2.75, 0.741, 9.896], [4.789, 3.35, 3.764], [13.527, 3.219, 10.195], [0.8, 13.929, 7.19], [12.875, 14.609, 10.77], [5.22, 12.258, 2.679], [4.845, 0.528, 6.675], [0.341, 4.872, 13.13], [0.206, 8.124, 9.725], [10.917, 3.242, 3.914], [5.35, 1.19, 0.805], [2.45, 10.468, 7.664], [9.938, 5.9, 1.164]], "Te": [[8.018, 10.396, 0.494], [2.021, 9.997, 10.574], [10.777, 4.536, 14.05], [14.346, 12.566, 1.459], [6.944, 4.431, 10.004], [8.865, 9.688, 12.107], [8.492, 11.109, 8.559], [7.421, 5.615, 1.368], [4.723, 4.975, 13.396], [10.144, 13.371, 13.295], [4.004, 11.732, 4.821], [10.669, 14.055, 6.449], [8.406, 10.603, 4.588], [2.472, 2.114, 12.949], [13.988, 7.055, 13.403], [7.222, 4.16, 3.845], [12.881, 2.902, 5.652], [12.856, 9.555, 9.423], [3.484, 11.655, 0.79], [2.528, 0.409, 3.847], [4.038, 9.042, 13.824], [13.437, 0.015, 4.805], [13.894, 9.909, 0.906], [0.968, 13.125, 13.126], [9.303, 2.069, 0.824], [11.566, 6.444, 12.255], [5.259, 9.548, 8.42], [11.331, 0.713, 14.352], [6.25, 13.274, 10.167], [4.993, 10.858, 10.873], [7.316, 8.145, 13.913]]}}, "notes_on_the_results": {"why_null": "Values of youngs_modulus_gpa, bulk_modulus_gpa and shear_modulus_gpa that aren't known to be sound are left out."}, "run_times": ["melt and quench on a learned NEP in LAMMPS, and an anneal on PET-MAD-S 1.6, of which only 4 hot melts are used here, 6 runs (100 atoms): 920 to 1,079 s each on 4 vCPUs (AMD EPYC).", "r²SCAN+rVV10 dynamics in the DFT code, for one of a quench's four stages, 16 runs (100 atoms): 186 to 464 s each on one H100.", "r²SCAN+rVV10 relaxation, 4 runs (100 atoms): 153 to 669 s each on 8 vCPUs (Intel Xeon).", "r²SCAN optical spectrum and HSE06 levels in the DFT code, 4 runs (100 atoms): 168 to 188 s each on 16 vCPUs (AMD EPYC).", "r²SCAN+rVV10 elastic constants in the DFT code, with the ions' moves proposed by the learned potential PET-MAD-S 1.6, 4 runs (100 atoms): 190 to 328 s each on 16 vCPUs (AMD EPYC, Intel Xeon).", "r²SCAN response to a field in the DFT code, 4 runs (100 atoms): 23 to 26 s each on one H100.", "r²SCAN+rVV10 force constants in the DFT code, along moves proposed by the learned potential PET-MAD-S 1.6, 4 runs (100 atoms): 141 to 552 s each on 16 vCPUs (AMD EPYC, Intel Xeon)."]}